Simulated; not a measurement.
{"formula": "Zr2CoZn", "space_group": "Amm2", "property": "electric field gradients and quadrupole couplings", "method": {"name": "r²SCAN", "program": "dft", "known_error": "In our tests on 74 crystals, none a known magnet or with a U, 83 quadrupole couplings lay typically 10% from the measured ones, but small ones can be far off, and in four salts with nearly degenerate d orbitals Fe's Mössbauer splittings were mostly 1.6 to 3 times too large."}, "notes": ["The gradients are for atoms at rest. Vzz is the tensor's principal value of largest size. A coupling is the size of eQVzz/h, for the isotope's tabulated quadrupole moment Q (Stone, IAEA, INDC(NDS)-0833, 2021). A site's number counts its element's sites in the structure's order.", "The gradients are those of the magnetic state, whose order, uneven filling of the orbitals or slight distortion can give a site a gradient or an asymmetry that the structure's symmetry forbids. Where it makes a site's atoms differ, the largest is given. An NQR line leaves out the hyperfine field of that order, which would split it.", "The remaining notes are on the crystal's structure and ground state.", "r²SCAN puts the magnetic metals Cr, Fe and Co too low in energy beside many of their compounds, so one that has been made can seem unstable, most of all where that element is among its competing phases.", "r²SCAN can give a metal moments that are too large, or that the real one lacks, and can choose the wrong order."], "caution": "Some of these results are doubtful; see the notes after them.", "values": {"sites": {"Zr1": {"Vzz_1e21_V_per_m2": 3.26, "asymmetry": 0.67, "isotope": "91Zr", "quadrupole_coupling_size_MHz": 13.9, "highest_NQR_line_MHz": 3.87}, "Zr2": {"Vzz_1e21_V_per_m2": -0.41, "asymmetry": 0.2, "isotope": "91Zr", "quadrupole_coupling_size_MHz": 1.76, "highest_NQR_line_MHz": 0.525}, "Co": {"Vzz_1e21_V_per_m2": 3.86, "asymmetry": 0.51, "Vzz_axis": "along b", "isotope": "59Co", "quadrupole_coupling_size_MHz": 39.2, "highest_NQR_line_MHz": 8.18}, "Zn": {"Vzz_1e21_V_per_m2": 5.16, "asymmetry": 0.23, "isotope": "67Zn", "quadrupole_coupling_size_MHz": 15.2, "highest_NQR_line_MHz": 4.52}}}, "structure": {"cell": {"a": 4.173, "b": 3.308, "c": 10.246}, "sites": [["Zr", "2a", 0, 0, 0], ["Zr", "2b", 0.5, 0, 0.2906], ["Co", "2a", 0, 0, 0.7296], ["Zn", "2b", 0.5, 0, 0.5714]], "relaxed_in": "r²SCAN", "starting_structure": "a calculated one from the Alexandria database"}, "ground_state": {"method": "r²SCAN", "program": "dft", "energy_above_hull_meV_per_atom": 101, "magnetic_order": "antiferromagnetic"}, "notes_on_the_results": {"notes": ["By Löwdin's projections, Co's d orbitals hold 7.81 electrons, and dxy + dx²−y² − (dxz + dyz)/2 − dz² is +0.01, with z along the axis of Vzz. These counts move charge from anions to cations, so they compare only between sites with like neighbours, and to about 0.03 electron. A positive imbalance makes Vzz more positive, but uneven p orbitals, which aren't counted, often outweigh it.", "At Zr1, Zr2 and Zn, a coarser mesh of k-points may change the gradient by up to a quarter, or by 0.04 × 10²¹ V/m² where it is small."]}, "run_times": {"this_property": ["r²SCAN single point with electric field gradients, 2 runs (8 atoms, spin-polarised): 55 s (1,280 k-points) and 3.4 min (3,000 k-points) on 16 vCPUs (Intel Xeon).", "r²SCAN single point (8 atoms, 1,536 k-points, spin-polarised): 65 s on 16 vCPUs (AMD EPYC).", "Together these used 87 vCPU-minutes."]}}